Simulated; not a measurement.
{"formula": "SrMg2Rh2B", "space_group": "P4/mmm", "property": "electric field gradients and quadrupole couplings", "method": {"name": "r²SCAN", "program": "dft", "known_error": "In our tests on 74 crystals, 83 quadrupole couplings of various elements lay typically 10% from the measured ones, and within 25% four times in five, though small ones can be far off."}, "notes": ["The gradients are for atoms at rest. Vzz is the tensor's principal value of largest size. A coupling is the size of eQVzz/h, for the isotope's tabulated quadrupole moment Q (Stone, IAEA, INDC(NDS)-0833, 2021)."], "caution": "Some of these results are doubtful; see the notes after them.", "values": {"sites": {"Sr": {"Vzz_1e21_V_per_m2": -4.13, "asymmetry": 0.0, "isotope": "87Sr", "quadrupole_coupling_size_MHz": 30.5, "highest_NQR_line_MHz": 5.08}, "Mg": {"Vzz_1e21_V_per_m2": -1.58, "asymmetry": 0.0, "isotope": "25Mg", "quadrupole_coupling_size_MHz": 7.6, "highest_NQR_line_MHz": 2.28}, "Rh": {"Vzz_1e21_V_per_m2": 5.73, "asymmetry": 0.95}, "B": {"Vzz_1e21_V_per_m2": 1.82, "asymmetry": 0.0, "Vzz_axis": "along c", "isotope": "11B", "quadrupole_coupling_size_MHz": 1.78, "highest_NQR_line_MHz": 0.891}}}, "structure": {"cell": {"a": 4.222, "c": 6.297}, "sites": [["Sr", "1a", 0, 0, 0], ["Mg", "2h", 0.5, 0.5, 0.255], ["Rh", "2e", 0, 0.5, 0.5], ["B", "1b", 0, 0, 0.5]], "relaxed_in": "r²SCAN", "starting_structure": "a calculated one from the Alexandria database"}, "ground_state": {"method": "r²SCAN", "program": "dft", "energy_above_hull_meV_per_atom": 67, "magnetic_order": "none"}, "notes_on_the_results": {"notes": ["By Löwdin's projections, B's p orbital along the axis of Vzz holds 0.72 electrons, and the two across it 0.93 each on average. These counts move charge from anions to cations, so they compare only between sites with like neighbours, and to about 0.03 electron. In our tests such counts followed large changes of a gradient, but not always those of about 10%.", "At Sr, Mg and Rh, a coarser mesh of k-points may change the gradient by up to a quarter, or by 0.04 × 10²¹ V/m² where it is small.", "Where the asymmetry is near 1, Vzz's sign and axis say little."]}, "run_times": {"this_property": ["r²SCAN single point with electric field gradients (6 atoms, 3,528 k-points): 8 s on 16 vCPUs (AMD EPYC).", "r²SCAN single point with electric field gradients (6 atoms, 1,620 k-points): 14 s on 4 vCPUs (AMD EPYC).", "r²SCAN single point (6 atoms, 810 k-points): 11 s on 4 vCPUs (AMD EPYC).", "Together these used 3.8 vCPU-minutes."]}}